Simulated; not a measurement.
{"formula": "Ba5Bi2O2", "space_group": "P4/mmm", "property": "large polarons", "method": {"name": "r²SCAN+rVV10, by Fröhlich's model and Feynman's solution of it, from the band masses, the Born charges and the vibrations at Γ, with the response to a field in r²SCAN", "program": "dft", "known_error": "In our tests on six simple semiconductors and halides, the electrons' coupling lay within 20% of the value that follows from measurements in five (listed by Devreese, arXiv:cond-mat/0004497) and was half of it in CuCl (whose measured phonon we took from memory), and holes, edges of d or f bands and compounds of Pb, Bi or Po weren't tested."}, "notes": ["Spin–orbit coupling is left out. Where an edge is made of the levels of Bi, other than s levels, it can change that carrier's mass severalfold, and the other values change with the mass.", "Masses are in electron masses, at the polar phonons' energy from each band edge, and α is the Fröhlich coupling. The model leaves out short-range forces, which can trap a carrier whatever its α.", "The remaining notes are on the crystal's structure and ground state.", "Without spin–orbit coupling, the gap in r²SCAN+rVV10 of a compound of Pb, Bi or Po can be far wider than the real one, as it is in PbTe and Bi₂Te₃.", "With spin–orbit coupling a gap in r²SCAN+rVV10 is usually too narrow, so it needn't be nearer the real one than the gap without."], "caution": "Some of these results are doubtful; see the notes after them.", "values": {"electron_frohlich_coupling": 1.1, "electron_polaron_binding_meV": 25, "electron_polaron_mass_m_e": 0.26, "hole_frohlich_coupling": 1.13, "hole_polaron_binding_meV": 25, "hole_polaron_mass_m_e": 0.33, "mean_longitudinal_polar_phonon_meV": 22}, "structure": {"cell": {"a": 5.361, "c": 10.604}, "sites": [["Ba", "1a", 0, 0, 0], ["Ba", "4i", 0, 0.5, 0.28], ["Bi", "1c", 0.5, 0.5, 0], ["Bi", "1d", 0.5, 0.5, 0.5], ["O", "2g", 0, 0, 0.2409]], "relaxed_in": "r²SCAN+rVV10", "starting_structure": "a calculated one from the Alexandria database"}, "ground_state": {"method": "r²SCAN+rVV10", "program": "dft", "energy_above_hull_meV_per_atom": 42, "magnetic_order": "none"}, "notes_on_the_results": {"notes": ["ε∞ is 8.39 and ε₀ is 31.9, and 1/ε∞ − 1/ε₀, as a mean over directions, is 0.0874. The longitudinal polar modes that screen most lie between 9 and 36 meV. One mean stands for them only roughly.", "Electrons, at Γ: the conductivity mass is 0.21, and α uses ⟨√m⟩² = 0.24. Summed over the polar modes, α is 1.10, and with a mean phonon of 22 meV the length √(ħ/2mω) is 26.9 Å. The polaron is bound by 24.7 meV, and its mass is 0.26. With the band's anisotropy, the coupling is taken to add to the polaron's mass as α = 1.22 would in a round band. By direction and band, the masses run from about 0.12 to 0.38 or more, so one mass stands for them only roughly.", "Holes, at Γ: the conductivity mass is 0.26, and α uses ⟨√m⟩² = 0.26, over 2 bands. Summed over the polar modes, α is 1.13, and with a mean phonon of 22 meV the length √(ħ/2mω) is 25.9 Å. The polaron is bound by 24.9 meV, and its mass is 0.33. By direction and band, the masses run from about 0.097 to 0.52 or more, so one mass stands for them only roughly.", "With so narrow a calculated gap, ε∞ and a light band's mass can be far off, and the polarons' values with them.", "Spin–orbit coupling closes the gap in r²SCAN+rVV10, so these values, which leave it out, may be far off."]}, "run_times": {"this_property": ["r²SCAN+rVV10 finite-difference Γ-point phonons with their ground state (9 atoms, 128 k-points): 3.2 min on 4 vCPUs (Intel Xeon 6975P-C).", "r²SCAN DFPT permittivity and Born charges with their ground state (9 atoms, 128 k-points, further k-points of its own for the field's response): 93 s on 4 vCPUs (Intel Xeon 6975P-C).", "r²SCAN+rVV10 single point with band energies (9 atoms, 64 k-points, bands at 49 k-points): 8 s on 16 vCPUs (AMD EPYC).", "Together these used 21 vCPU-minutes."]}}